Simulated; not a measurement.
{"material": "amorphous SiO₂/largely crystalline HfO₂ with an oxide layer of 75% Gd and 25% Ra", "family": "dipole layers between amorphous silica and largely crystalline hafnia", "design": {"dopant": "Gd", "codopant": "Ra", "share": 25}, "added_cations_1e14_per_cm2": {"Gd": 5.44, "Ra": 1.81}, "method": "Learned potentials made this structure. NEP89 quenched the two films, and PET-MAD relaxed them, and then, with every mass set to 25 u, melted the middle of the stack at 5000 K, held it at 3200 K for 4.5 ps, cooled it to 1400 K in 9 ps and then to 100 K, and relaxed it. r²SCAN in VASP at 420 eV (PAW, Γ point, dipole correction) then relaxed it for up to 12 steps, towards 0.12 eV/Å. Atoms tagged 0 stayed where the potentials put them, and those tagged 2 moved as one body. A threshold shift is the vacuum step of a blank, which is the same stack with a layer of HfO₂, less this stack's. The learned potential is poor for open 4f shells, so it melted Y in place of Gd, and only the DFT relaxation tells the two apart. There Gd is trivalent, with its 4f electrons held in the core, so their levels are left out of the gap. Our DFT code has no PAW file of Eu, Gd or Yb with 4f in the core, so VASP calculated these cells. The undoped ones are our DFT code's.", "check_against_measurements": "This method missed its check: for six elements, differences between mean shifts were 0.32 V off, where 0.25 was allowed and predicting no change gives 0.44. That supports a large change's direction, and not its size. The other quantities are unchecked. Measured with Gd alone, in other stacks: about −0.35 V from a cap of unknown dose, though +0.11 V without the gate's silicon overlayer (Caraveo-Frescas et al., Applied Physics Letters, 2012). No measured shift was compared for Ra.", "limits": "There is no silicon channel, gate metal or fixed charge, and the layer was put at the interface by hand. The potentials have no explicit long-range electrostatics. PET-MAD's energies favour large dipoles more than r²SCAN's do, so it probably exaggerates differences between layers. The slab's free faces can set its gap. The melt's height is fixed by an assumed volume for each oxide, which the added thickness mostly repeats.", "note": "This is one small glass. Its step scatters from glass to glass by 0.6 to 1.2 V, depending on the layer, so only the mean of many is a prediction. A state's shares are of its weight inside VASP's PAW spheres, and another division would give other shares.", "zero_of_the_shifts": "The blank only adds HfO₂ to HfO₂, which should shift nothing, yet its vacuum step lies 0.26 ± 0.05 V from that of the stack with no layer, for an unknown cause. So the zero of these shifts is unsure by about that much, and those from the blank were mostly more negative than the measured ones.", "threshold_shift_of_all_cells_V": {"mean": -0.665, "standard_error": 0.073, "cells": 128, "mean_from_the_stack_with_no_layer": -0.4}, "r2SCAN": {"vacuum_step_hafnia_less_silica_eV": -1.069, "slab_gap_eV": 4.229, "highest_filled_state_shares": {"Si": 0.0, "O": 0.89, "Hf": 0.05, "Gd": 0.06, "Ra": 0.0}, "lowest_empty_state_shares": {"Si": 0.0, "O": 0.14, "Hf": 0.85, "Gd": 0.0, "Ra": 0.0}, "threshold_shift_V": -0.764, "largest_force_left_eV_per_angstrom": 0.288, "dopants": {"Gd": {"effective_coordination_number": 5.41, "oxygen_bond_angstrom": 2.293, "share_of_its_oxygens_on_Si": 0.36, "share_of_its_oxygens_on_Hf": 0.64}, "Ra": {"effective_coordination_number": 6.17, "oxygen_bond_angstrom": 2.849, "share_of_its_oxygens_on_Si": 0.46, "share_of_its_oxygens_on_Hf": 0.62}}, "Si_O_Si_bridges": 42, "oxygens_on_one_Si": 12, "O_O_bonds": 0}, "structure_from_the_learned_potentials": {"cell_angstrom": [10.5, 10.5, 30.0], "elements": "Si O O O O Si O Si O O O O O O O O Si O O O O Si Si O Si Si Si Si O O O O O O O O O Si O O O Si Si O O O Si O Si Si Si Si O O Si O O O O O O O Si Si O O Si Si O Si O O Hf O O O Hf O O Hf O Hf Hf Hf O O O Hf Hf Hf O O O O O O O O O O O Hf O Hf Hf O O O Hf Hf O Hf O Hf O O O O O Hf Hf O O O O O Hf O O O O Hf Hf O Hf O O O O O O O Hf Hf Gd O O Gd O O Gd Gd O O O Ra O Gd O O O Gd Ra", "tags": "1111100110011010000000000111011101111111110010011001101101101011000000012121111111212112121212121221222211211111112122222122211122122111222212221111111111111111111", "positions_angstrom": [[2.568, 9.573, 11.218], [6.378, 6.987, 11.992], [8.58, 6.25, 10.891], [2.795, 7.911, 11.122], [3.982, 10.268, 10.683], [8.188, 0.898, 7.038], [1.486, 5.811, 5.39], [5.861, 0.414, 12.991], [0.312, 7.629, 11.48], [5.612, 6.841, 7.386], [10.018, 4.666, 8.649], [0.255, 3.71, 11.556], [0.812, 3.647, 14.115], [2.063, 1.444, 8.009], [8.852, 8.968, 10.472], [3.98, 1.221, 6.061], [5.26, 0.381, 6.632], [0.76, 6.857, 7.705], [5.217, 0.581, 8.232], [10.128, 4.132, 6.142], [8.543, 2.496, 7.365], [6.962, 6.324, 8.185], [1.515, 7.2, 6.299], [6.756, 0.891, 6.226], [4.861, 9.972, 9.34], [1.681, 6.752, 11.246], [10.044, 2.296, 11.111], [7.49, 2.966, 12.258], [9.312, 0.175, 6.064], [4.262, 0.28, 13.259], [9.796, 5.639, 13.336], [1.77, 5.718, 12.522], [3.102, 7.544, 6.512], [8.642, 8.11, 12.826], [6.316, 1.801, 12.322], [1.936, 9.703, 12.702], [6.286, 9.446, 9.907], [4.445, 0.293, 14.911], [1.53, 10.222, 10.145], [0.008, 1.758, 9.629], [6.453, 5.641, 9.589], [7.024, 5.771, 11.097], [1.259, 4.335, 6.103], [4.125, 8.691, 8.647], [1.593, 5.82, 9.945], [7.865, 5.227, 7.319], [2.407, 1.551, 6.379], [4.151, 9.417, 15.65], [6.958, 8.116, 13.003], [0.943, 5.465, 8.526], [9.067, 4.085, 7.398], [7.74, 9.164, 9.3], [6.81, 4.408, 11.926], [0.387, 9.993, 7.929], [9.23, 7.645, 11.332], [3.706, 8.014, 18.956], [1.448, 0.438, 5.683], [8.445, 2.65, 11.004], [5.613, 4.594, 15.247], [7.754, 7.709, 8.617], [10.17, 1.164, 12.222], [8.077, 10.421, 8.384], [0.487, 4.647, 12.89], [10.492, 4.488, 17.327], [0.643, 8.482, 5.746], [5.111, 9.277, 6.307], [0.287, 9.986, 6.305], [4.492, 8.036, 7.19], [2.027, 2.975, 5.646], [0.948, 0.635, 8.93], [1.867, 4.512, 7.606], [6.546, 9.573, 12.468], [8.576, 9.777, 23.072], [7.218, 6.354, 17.118], [4.696, 9.77, 24.558], [8.88, 8.139, 18.888], [7.598, 9.872, 19.269], [10.185, 8.429, 15.274], [6.616, 1.308, 19.405], [10.219, 4.379, 20.532], [1.397, 5.231, 17.654], [4.982, 8.095, 20.506], [0.742, 1.015, 24.169], [10.16, 1.127, 20.469], [7.461, 1.028, 22.789], [6.186, 6.433, 20.706], [6.778, 4.52, 19.253], [5.993, 1.023, 24.182], [2.475, 6.318, 19.071], [3.333, 6.261, 23.078], [9.735, 5.038, 16.024], [1.887, 9.763, 24.596], [6.338, 8.141, 18.876], [4.696, 6.264, 24.56], [1.026, 5.915, 20.389], [1.888, 6.26, 24.597], [6.179, 0.43, 14.635], [7.141, 6.276, 24.61], [1.891, 2.761, 24.596], [9.406, 4.478, 18.591], [4.746, 4.52, 22.595], [0.744, 8.013, 24.173], [4.742, 1.018, 22.597], [0.743, 4.513, 24.172], [5.55, 5.176, 17.072], [4.14, 1.702, 15.548], [4.699, 2.772, 24.552], [3.631, 6.226, 20.909], [7.649, 2.758, 18.476], [7.63, 6.51, 19.228], [8.232, 2.587, 16.524], [4.892, 0.886, 20.458], [8.787, 2.81, 20.87], [9.782, 2.758, 15.132], [9.989, 1.027, 22.585], [4.076, 4.938, 18.684], [9.993, 8.022, 22.59], [4.746, 8.012, 22.6], [9.946, 9.776, 24.543], [5.992, 4.523, 24.184], [8.579, 6.276, 23.078], [9.116, 0.937, 18.742], [7.464, 8.024, 22.792], [7.142, 2.774, 24.604], [7.138, 9.774, 24.602], [8.859, 9.893, 20.932], [5.037, 4.692, 20.468], [1.273, 7.902, 18.633], [2.215, 1.013, 22.781], [9.947, 6.271, 24.551], [4.218, 2.817, 20.773], [8.577, 2.777, 23.074], [3.332, 9.764, 23.079], [0.84, 2.76, 20.165], [2.389, 9.647, 18.965], [8.892, 6.154, 20.837], [9.99, 4.525, 22.589], [2.219, 8.011, 22.788], [7.463, 4.53, 22.794], [2.215, 4.512, 22.783], [1.442, 10.441, 17.433], [9.949, 2.773, 24.545], [5.994, 8.02, 24.187], [3.331, 2.764, 23.074], [8.861, 6.701, 14.993], [8.128, 2.965, 13.763], [7.578, 9.819, 17.198], [6.321, 2.627, 15.374], [6.134, 9.754, 20.752], [6.818, 7.793, 14.558], [9.851, 10.047, 16.871], [10.385, 8.003, 20.404], [3.902, 0.525, 18.783], [0.942, 10.079, 20.276], [10.069, 0.804, 15.067], [2.803, 2.494, 17.591], [0.331, 2.953, 16.897], [10.429, 9.945, 13.372], [3.57, 9.732, 20.974], [5.899, 3.076, 17.446], [4.409, 6.736, 16.616], [5.967, 8.398, 16.621], [2.412, 7.332, 15.184]]}, "structure_after_r2SCAN": {"cell_angstrom": [10.5, 10.5, 30.0], "elements": "Si O O O O Si O Si O O O O O O O O Si O O O O Si Si O Si Si Si Si O O O O O O O O O Si O O O Si Si O O O Si O Si Si Si Si O O Si O O O O O O O Si Si O O Si Si O Si O O Hf O O O Hf O O Hf O Hf Hf Hf O O O Hf Hf Hf O O O O O O O O O O O Hf O Hf Hf O O O Hf Hf O Hf O Hf O O O O O Hf Hf O O O O O Hf O O O O Hf Hf O Hf O O O O O O O Hf Hf Gd O O Gd O O Gd Gd O O O Ra O Gd O O O Gd Ra", "tags": "1111100110011010000000000111011101111111110010011001101101101011000000012121111111212112121212121221222211211111112122222122211122122111222212221111111111111111111", "positions_angstrom": [[2.638, 9.607, 11.187], [6.488, 7.088, 12.034], [8.656, 6.348, 10.874], [2.885, 7.963, 11.017], [4.019, 10.341, 10.67], [8.188, 0.898, 7.038], [1.486, 5.811, 5.39], [6.025, 0.552, 13.12], [0.402, 7.726, 11.404], [5.612, 6.841, 7.386], [10.018, 4.666, 8.649], [0.396, 3.826, 11.47], [1.02, 3.784, 14.007], [2.063, 1.444, 8.009], [8.882, 9.02, 10.447], [3.98, 1.221, 6.061], [5.26, 0.381, 6.632], [0.76, 6.857, 7.705], [5.217, 0.581, 8.232], [10.128, 4.132, 6.142], [8.543, 2.496, 7.365], [6.962, 6.324, 8.185], [1.515, 7.2, 6.299], [6.756, 0.891, 6.226], [4.861, 9.972, 9.34], [1.76, 6.828, 11.183], [10.177, 2.395, 11.106], [7.71, 3.092, 12.358], [9.312, 0.175, 6.064], [4.422, 0.507, 13.412], [9.895, 5.736, 13.24], [1.889, 5.839, 12.473], [3.102, 7.544, 6.512], [8.748, 8.234, 12.821], [6.529, 1.94, 12.491], [2.132, 9.716, 12.708], [6.284, 9.428, 9.898], [4.647, 0.554, 15.063], [1.562, 10.23, 10.134], [0.047, 1.787, 9.619], [6.5, 5.675, 9.632], [7.117, 5.853, 11.132], [1.259, 4.335, 6.103], [4.125, 8.691, 8.647], [1.632, 5.858, 9.91], [7.865, 5.227, 7.319], [2.407, 1.551, 6.379], [4.32, 9.703, 15.844], [7.06, 8.249, 13.028], [0.943, 5.465, 8.526], [9.067, 4.085, 7.398], [7.746, 9.163, 9.302], [6.983, 4.51, 12.008], [0.387, 9.993, 7.929], [9.316, 7.731, 11.332], [4.382, 8.478, 18.86], [1.448, 0.438, 5.683], [8.577, 2.738, 11.047], [6.278, 4.863, 15.259], [7.754, 7.709, 8.617], [10.382, 1.292, 12.232], [8.077, 10.421, 8.384], [0.613, 4.768, 12.81], [11.086, 4.886, 17.252], [0.643, 8.482, 5.746], [5.111, 9.277, 6.307], [0.287, 9.986, 6.305], [4.492, 8.036, 7.19], [2.027, 2.975, 5.646], [0.948, 0.635, 8.93], [1.867, 4.512, 7.606], [6.618, 9.704, 12.492], [9.24, 10.229, 23.029], [7.687, 6.744, 17.148], [5.359, 10.222, 24.515], [9.499, 8.581, 18.819], [8.164, 10.328, 19.28], [10.487, 8.597, 15.255], [7.219, 1.75, 19.466], [10.882, 4.814, 20.484], [2.018, 5.627, 17.54], [5.579, 8.533, 20.485], [1.406, 1.468, 24.126], [10.78, 1.54, 20.428], [8.125, 1.48, 22.745], [6.802, 6.861, 20.699], [7.408, 4.942, 19.296], [6.657, 1.475, 24.139], [3.167, 6.757, 18.899], [3.997, 6.713, 23.034], [10.311, 5.533, 16.027], [2.55, 10.215, 24.553], [6.97, 8.557, 18.932], [5.36, 6.717, 24.516], [1.695, 6.306, 20.204], [2.552, 6.713, 24.553], [6.396, 0.508, 14.754], [7.805, 6.729, 24.567], [2.555, 3.214, 24.552], [10.047, 4.858, 18.57], [5.41, 4.973, 22.551], [1.408, 8.466, 24.13], [5.406, 1.47, 22.554], [1.407, 4.966, 24.129], [6.09, 5.499, 17.05], [4.516, 2.012, 15.655], [5.363, 3.225, 24.508], [4.259, 6.703, 20.848], [8.232, 3.173, 18.531], [8.217, 6.935, 19.226], [8.719, 2.98, 16.584], [5.474, 1.317, 20.426], [9.435, 3.253, 20.838], [10.199, 2.876, 15.188], [10.652, 1.48, 22.542], [4.679, 5.304, 18.716], [10.657, 8.474, 22.546], [5.41, 8.465, 22.557], [10.61, 10.229, 24.5], [6.656, 4.975, 24.141], [9.243, 6.729, 23.034], [9.671, 1.356, 18.744], [8.128, 8.477, 22.749], [7.806, 3.226, 24.561], [7.802, 10.226, 24.558], [9.487, 10.325, 20.907], [5.652, 5.128, 20.462], [1.929, 8.338, 18.473], [2.879, 1.465, 22.738], [10.611, 6.723, 24.508], [4.815, 3.251, 20.775], [9.241, 3.23, 23.03], [3.996, 10.216, 23.036], [1.462, 3.174, 20.151], [2.997, 10.096, 18.84], [9.54, 6.592, 20.786], [10.654, 4.977, 22.545], [2.883, 8.464, 22.744], [8.127, 4.982, 22.75], [2.879, 4.965, 22.739], [1.942, 10.927, 17.446], [10.613, 3.225, 24.502], [6.658, 8.473, 24.143], [3.995, 3.217, 23.031], [9.092, 6.885, 14.971], [8.468, 3.073, 13.806], [8.017, 10.237, 17.238], [6.738, 2.78, 15.496], [6.723, 10.199, 20.741], [6.952, 7.998, 14.6], [10.406, 10.132, 16.977], [11.057, 8.413, 20.336], [4.558, 0.902, 18.735], [1.567, 10.523, 20.182], [10.428, 0.948, 15.139], [3.311, 2.98, 17.763], [0.864, 3.348, 16.8], [10.648, 10.069, 13.427], [4.184, 10.157, 20.944], [6.419, 3.457, 17.556], [4.78, 6.948, 16.696], [6.271, 8.804, 16.726], [2.696, 7.434, 15.164]]}, "run_times": ["melt and quench of 2 cells with the learned potential PET-MAD, 64 runs (163 atoms): 2,218 to 5,334 s each on 4 vCPUs (AMD EPYC, Intel Xeon).", "r²SCAN relaxation in VASP, 128 runs (163 atoms): 1,166 to 4,806 s each on 16 vCPUs (AMD EPYC, Intel Xeon).", "HSE06 single point in VASP, 4 runs (163 atoms): 1,309 to 2,585 s each on 16 vCPUs (AMD EPYC, Intel Xeon)."]}